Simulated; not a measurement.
{"formula": "SnPO3F", "space_group": "P2_1/c", "property": "band gap", "method": {"name": "HSE06, without phonons or spin–orbit coupling, but for the values that name the coupling", "program": "dft"}, "notes": ["The change that spin–orbit coupling makes to the gap is from HSE06 made self-consistent with it.", "Coordinates of k are in the reciprocal axes of the conventional cell."], "structure": {"cell": {"a": 4.623, "b": 12.443, "c": 6.099, "beta": 98.1}, "sites": [["Sn", "4e", 0.0289, 0.1249, 0.2655], ["P", "4e", 0.4029, 0.6483, 0.8419], ["O", "4e", 0.2132, 0.7302, 0.7071], ["O", "4e", 0.2401, 0.5752, 0.9829], ["O", "4e", 0.3138, 0.1948, 0.5387], ["F", "4e", 0.4998, 0.5718, 0.6614]], "relaxed_in": "r²SCAN+rVV10", "starting_structure": "a calculated one from the Materials Project"}, "values": {"band_gap_eV": 4.45, "gap_type": "direct", "valence_top_at": "zone-boundary point k = (0.5, 0, 0)", "conduction_bottom_at": "zone-boundary point k = (0.5, 0, 0)", "least_direct_gap_eV": 4.45, "band_gap_with_spin_orbit_eV": 4.43, "least_direct_gap_with_spin_orbit_eV": 4.43}, "ground_state": {"method": "r²SCAN+rVV10", "program": "dft", "energy_above_hull_meV_per_atom": 0, "band_gap_eV": 3.68, "band_gap_with_spin_orbit_eV": 3.66, "magnetic_order": "none"}, "notes_on_the_results": {"on_the_method": {"known_error": "In our tests on crystals other than halides to which it gave 4 to 6 eV, HSE06 missed 14 measured band gaps by 0.4 eV on average, nearly always too narrow, and 28 edges of absorption by as much, either way."}}, "run_times": {"this_property": ["HSE06 single point with band energies (24 atoms, 18 k-points, bands at 1 k-point): 22 s on 16 vCPUs (AMD EPYC).", "HSE06 single point (24 atoms, 12 k-points): 12 s on 16 vCPUs (AMD EPYC).", "HSE06+SOC single point (24 atoms, 12 k-points): 76 s on 16 vCPUs (Intel Xeon).", "Together these used 29 vCPU-minutes."]}}